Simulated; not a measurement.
{"formula": "BaZr4(PO4)6", "space_group": "R-3", "property": "effective masses", "method": {"name": "r²SCAN without spin–orbit coupling or phonons, as the bare bands' conductivity masses, averaged over each edge's carriers at 300 K", "program": "The DFT code and BoltzTraP2 26.3.1"}, "notes": ["A carrier's mass is the harmonic mean over directions.", "The distance to the next band is the least at one k-point, among the states within 0.1 eV of the edge.", "Coordinates of k are in the reciprocal axes of the conventional cell.", "The remaining notes are on the crystal's structure and ground state.", "The gap in r²SCAN is typically 20 to 30% too narrow, by our tests."], "caution": "Some of these results are doubtful; see the notes after them.", "values": {"electron_mass_mₑ": 9.5, "electron_masses_by_direction_mₑ": {"in the ab plane": 14, "along c": 6.0}, "electron_density_of_states_mass_mₑ": 9.1, "effective_density_of_conduction_states_at_300_K_per_cm3": 6.9e+20, "conduction_bottom_at": "near k = (0, 0, 0.75)", "distance_to_the_next_conduction_band_eV": 0.0, "hole_mass_mₑ": 19, "hole_masses_by_direction_mₑ": {"in the ab plane": 21, "along c": 16}, "hole_density_of_states_mass_mₑ": 19, "effective_density_of_valence_states_at_300_K_per_cm3": 2.1e+21, "valence_top_at": "zone-boundary point k = (0, 0.5, 1)", "distance_to_the_next_valence_band_eV": 0.0}, "structure": {"cell": {"a": 8.673, "c": 24.121}, "sites": [["Ba", "3a", 0, 0, 0], ["Zr", "6c", 0, 0, 0.1509], ["Zr", "6c", 0, 0, 0.3522], ["P", "18f", 0.0049, 0.2885, 0.7483], ["O", "18f", -0.0201, 0.1818, 0.8013], ["O", "18f", -0.0047, 0.8129, 0.9073], ["O", "18f", 0.0733, 0.223, 0.7002], ["O", "18f", 0.0573, 0.2194, 0.3989]], "relaxed_in": "r²SCAN", "starting_structure": "a measured one from the Crystallography Open Database"}, "ground_state": {"method": "r²SCAN", "program": "dft", "energy_above_hull_meV_per_atom": 0, "magnetic_order": "none"}, "notes_on_the_results": {"on_the_method": {"known_error": "We have no test on bands as narrow as its electrons' and holes', whose masses depend strongly on the functional, and whose real carriers often hop as small polarons."}}, "run_times": {"this_property": ["r²SCAN single point with band energies, 6 runs (35 atoms, 25 k-points): from 9 s (bands at 19 k-points) to 69 s (bands at 320 k-points) on 16 vCPUs (AMD EPYC), summing to 3.2 min.", "r²SCAN single point with band energies (35 atoms, 25 k-points, bands at 1 k-point): 13 s on 4 vCPUs (AMD EPYC).", "BoltzTraP2, band interpolation and Boltzmann transport (35 atoms, 18 bands, 199 irreducible k-points): 14 s on 4 vCPUs (AMD EPYC).", "Together these used 54 vCPU-minutes."]}}